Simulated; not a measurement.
{"reaction": "TaF2(OH)3 → TaF(OH)3 + F", "what": "Loss of F from difluorotrihydroxotantalum as a radical, in the gas", "ligands": {"OH": "hydroxo"}, "about": "Each species is calculated as one uncharged molecule in vacuum, in its lowest form found, whatever its form in a real solid, liquid or vapour. Molecules are chosen to fill series, and some have never been made.", "series": ["Loss of F from TaFₙ(OH)₅₋ₙ as a radical, in the gas"], "method": {"program": "The DFT code, in Gaussian basis sets, with all electrons and scalar relativity (X2C).", "structures": "Shapes, conformers and spins were searched with the learned potential OrbMol-v2. The lowest few of each spin were then relaxed in PBE0-D3(BJ), which also gave the harmonic vibrations. That used x2c-TZVPPall on C and H, and the energies' basis on other atoms.", "energies": "Single points on those structures, each with a search for lower electronic states, in x2c-TZVPPall (quadruple zeta from K on) with added diffuse functions, and with no counterpoise correction. Open shells are unrestricted, and so is a singlet where that lowers it. Each species has the spin that is lowest in ωB97M-V, which is the main method. ωB97M(2) is a double hybrid. Its second-order term can fail badly for a partly filled d shell, above all in the first row.", "CCSD(T)": "On restricted Hartree–Fock orbitals, in x2c-TZVPPall, plus MP2's change on going to x2c-QZVPPall with added diffuse functions. Hf to Hg instead have cc-pwCVTZ-PP and cc-pwCVQZ-PP, with core potentials. The valence is correlated, with any shells just under it, and the rest is frozen. It isn't extrapolated to a complete basis.", "thermal_terms": "An ideal gas at 1 bar, of rigid rotors with PBE0-D3(BJ)'s unscaled harmonic vibrations. The entropy of modes under about 100 cm⁻¹ is damped by Grimme's formula. Only one conformer counts, so entropies and free energies of floppy molecules are rough. All the methods share these terms, and the spin–orbit shift.", "charges_and_bond_orders": "Intrinsic charges and spin populations come from the DFT code's own form of intrinsic atomic orbitals, and bond orders are Wiberg–Mayer indices in similar orbitals.", "spin_orbit_coupling": "Its shift is that of self-consistent two-component PBE0, in a triple-zeta basis with spin–orbit core potentials on heavy atoms. A light degenerate radical has its first-order lowering instead, and a free F, Cl or Br atom has its hydride's shift plus that lowering (an atom's from the DFT code's built-in PBE atom)."}, "check_against_measurements": "On 30 measured transition metals' bond enthalpies (nearly all to F, Cl or methyl, and none of them to Zr or Hf), ωB97M-V is off by a mean of 18 kJ/mol (4.8%), and passes the marks that were set beforehand. Its changes between like molecules are 23% off, and 47 of the 49 clear ones have the right sign. The other methods' mean errors are PBE0-D3(BJ) 3.7%, r²SCAN-D4 6.2%, ωB97M(2) 5.3%, CCSD(T) 3.8% on 25. CCSD(T)'s leaves out 1 case with a free Cu atom or opposed spins, withheld by a rule made after this check showed that such values can be far off.", "check_of_the_search": "Of 139 random reactions that were searched again, with 2.5 times the effort and other random starts, 0 of 263 species and 2 of 32 saddles came out over 4 kJ/mol lower. The largest fall in a barrier was 41 kJ/mol (13%). The reaction enthalpies moved by a mean of 0.1 kJ/mol (0.04%). That leaves out 1 whose repeat hadn't ended.", "products_less_reactants": {"enthalpy_at_298_K_kJ_per_mol": {"ωB97M-V": 590.2, "PBE0-D3(BJ)": 578.5, "r²SCAN-D4": 597.9, "ωB97M(2)": 593.2, "CCSD(T)": 599.0}, "agreement": "The 5 values agree on its sign. They span 21 kJ/mol, or 3% of ωB97M-V's.", "its_parts_kJ_per_mol": {"ωB97M-V electronic energy": 596.8, "spin–orbit shift": -2.6, "PBE0-D3(BJ) zero-point energy": -8.8, "heating to 298 K": 4.8}, "PBE0-D3(BJ)_entropy_at_298_K_J_per_mol_K": 168, "ωB97M-V_Gibbs_energy_at_1_bar_kJ_per_mol": {"298 K": 540, "500 K": 506, "700 K": 471}, "D3(BJ)_dispersion's_part_of_PBE0's_value_kJ_per_mol": 2.8}, "the_broken_bond_in_PBE0-D3(BJ)": {"ligand": "F", "distances_Å": {"Ta–F": 1.918}, "bond_order": 0.7, "relaxed_force_constant_N_per_m": 341, "ligand's_intrinsic_charge_e": -0.55, "ligand's_Bader_charge_e": -0.73, "electronic_energy_to_part_the_unrelaxed_fragments_kJ_per_mol": 696, "their_relaxation_afterwards_kJ_per_mol": {"the rest": -111, "the ligand": 0}}, "ceilings_on_the_rate": {"method": "A rough ceiling, as no path was searched: the equilibrium constant, times the rate at which the two products would rejoin if every collision of hard spheres 5 Å across did so, and at most kT/h. A barrier to rejoining, a change of spin or the need to line up makes the real rate lower, perhaps by powers of ten. It's the forward rate alone, in the high-pressure limit, so a small molecule at a reactor's pressure can be far slower, and a surface far faster. The rates aren't checked against measurements, and an error of 10 kJ/mol changes one 8-fold at 300 °C. The methods share their entropies, whose error can be tenfold too, and isn't in the spread.", "200 °C": {"log10_of_the_rate_per_s": {"ωB97M-V": -46.4, "PBE0-D3(BJ)": -45.1, "r²SCAN-D4": -47.2, "ωB97M(2)": -46.7, "CCSD(T)": -47.3}, "spread_across_methods_in_powers_of_ten": 2.3, "in_ωB97M-V": {"set_by": "the products' parting", "ΔH_kJ_per_mol": 591, "log10_of_the_prefactor_of_exp(−ΔH/RT)_per_s": 18.9}}, "300 °C": {"log10_of_the_rate_per_s": {"ωB97M-V": -35.0, "PBE0-D3(BJ)": -34.0, "r²SCAN-D4": -35.7, "ωB97M(2)": -35.3, "CCSD(T)": -35.8}, "spread_across_methods_in_powers_of_ten": 1.9, "in_ωB97M-V": {"set_by": "the products' parting", "ΔH_kJ_per_mol": 591, "log10_of_the_prefactor_of_exp(−ΔH/RT)_per_s": 18.9}}, "400 °C": {"log10_of_the_rate_per_s": {"ωB97M-V": -27.0, "PBE0-D3(BJ)": -26.1, "r²SCAN-D4": -27.6, "ωB97M(2)": -27.3, "CCSD(T)": -27.7}, "spread_across_methods_in_powers_of_ten": 1.6, "in_ωB97M-V": {"set_by": "the products' parting", "ΔH_kJ_per_mol": 591, "log10_of_the_prefactor_of_exp(−ΔH/RT)_per_s": 18.8}}}, "species": [{"species": "TaF2(OH)3", "name": "difluorotrihydroxotantalum", "formula": "H3F2O3Ta", "spin": "singlet", "starts_relaxed": {"by the learned potential": 32, "by DFT, until clearly higher": 3}, "in_PBE0-D3(BJ)": {"bonds_to_the_centre": [{"ligand": "F", "count": 1, "distances_Å": {"Ta–F": 1.918}, "bond_order": 0.7, "relaxed_force_constant_N_per_m": 341, "ligand's_intrinsic_charge_e": -0.55}, {"ligand": "F", "count": 1, "distances_Å": {"Ta–F": 1.871}, "bond_order": 0.81, "relaxed_force_constant_N_per_m": 441, "ligand's_intrinsic_charge_e": -0.47}, {"ligand": "OH", "count": 3, "distances_Å": {"Ta–O": 1.889}, "bond_order": 0.99, "relaxed_force_constant_N_per_m": 383, "ligand's_intrinsic_charge_e": -0.35}], "angles_degrees": {"F–Ta–F": [180], "F–Ta–O": [88, 92], "O–Ta–O": [120]}, "centre's_charge_e": {"intrinsic": 2.07, "Bader": 3.14}, "dipole_moment_D": 3.1, "highest_filled_level_eV": -9.89, "orbital_gap_eV": 8.34, "zero_point_energy_kJ_per_mol": 115.4, "entropy_at_298_K_J_per_mol_K": 380, "strongest_harmonic_infrared_bands_[cm⁻¹,km/mol]": [[363, 493], [556, 469], [691, 191], [717, 214], [3931, 550]], "atoms_Å": "Ta 0.000 0.000 0.000; F 0.134 -1.110 -1.558; F -0.131 1.083 1.520; O -1.189 1.102 -0.969; H -1.462 0.952 -1.874; O -0.660 -1.503 0.934; H -0.787 -2.373 0.554; O 1.862 0.287 -0.125; H 2.431 -0.088 -0.797"}}, {"species": "TaF(OH)3", "name": "fluorotrihydroxotantalum", "formula": "H3FO3Ta", "spin": "doublet", "⟨S²⟩_in_ωB97M-V": 0.751, "starts_relaxed": {"by the learned potential": 32, "by DFT, until clearly higher": 5}, "in_PBE0-D3(BJ)": {"bonds_to_the_centre": [{"ligand": "F", "count": 1, "distances_Å": {"Ta–F": 1.882}, "bond_order": 0.78, "relaxed_force_constant_N_per_m": 411, "ligand's_intrinsic_charge_e": -0.51}, {"ligand": "OH", "count": 3, "distances_Å": {"Ta–O": 1.892}, "bond_order": 1.01, "relaxed_force_constant_N_per_m": 381, "ligand's_intrinsic_charge_e": -0.37}], "angles_degrees": {"F–Ta–O": [94, 96, 138], "O–Ta–O": [97, 99, 141]}, "centre's_charge_e": {"intrinsic": 1.6, "Bader": 2.56}, "centre's_intrinsic_spin_population": 0.97, "dipole_moment_D": 2.53, "highest_filled_level_eV": -5.17, "orbital_gap_eV": 3.62, "zero_point_energy_kJ_per_mol": 106.6, "entropy_at_298_K_J_per_mol_K": 390, "strongest_harmonic_infrared_bands_[cm⁻¹,km/mol]": [[210, 163], [499, 204], [513, 315], [3975, 475], [3982, 143]], "atoms_Å": "Ta 0.000 0.000 0.000; F -0.399 -1.754 -0.553; O 0.287 0.639 -1.757; H 0.995 1.084 -2.216; O -0.907 1.495 0.725; H -1.777 1.871 0.616; O 0.938 -0.481 1.569; H 1.856 -0.538 1.823"}}, {"species": "F", "name": "fluorine atom", "formula": "F", "smiles": "[F]", "spin": "doublet", "⟨S²⟩_in_ωB97M-V": 0.752}], "run_times": ["search over shapes, conformers and spins, with the learned potential OrbMol-v2, 2 runs (8 to 9 atoms): 71 to 82 s each on 4 vCPUs (AMD EPYC).", "PBE0-D3(BJ) relaxations and vibrations, in the DFT code, 3 runs (1 to 9 atoms): 4 to 2,181 s each on 4 vCPUs (AMD EPYC).", "single points in four functionals, with PBE0's charges and bond orders, in the DFT code, 3 runs (1 to 9 atoms): 3 to 142 s each on 4 vCPUs (AMD EPYC).", "PBE0 single points without and with spin–orbit coupling, in the DFT code, 3 runs (2 to 9 atoms): 3 to 47 s each on 4 vCPUs (AMD EPYC).", "CCSD(T) in a triple-zeta basis, and MP2 in a quadruple-zeta one, in the DFT code, 2 runs (8 to 9 atoms): 82 to 282 s each on 16 vCPUs (AMD EPYC).", "CCSD(T) in a triple-zeta basis, and MP2 in a quadruple-zeta one, in the DFT code (1 atoms): 4 s on 4 vCPUs (AMD EPYC).", "PBE0-D3(BJ) single points of the two unrelaxed fragments, in the DFT code (8 atoms): 26 s on 4 vCPUs (AMD EPYC)."]}